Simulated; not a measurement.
{"material": "amorphous Zr₂₉Ti₂₈Sr₂₃Si₂₀ oxide", "family": "amorphous high-κ oxides", "design": {"base": "Ti", "second": "Zr", "second_percent": 29, "third": "Sr", "third_percent": 23, "fourth": "Si", "fourth_percent": 20, "nitrogen": 0}, "nominal_atomic_percent": {"O": 63.9, "Si": 7.22, "Sr": 8.3, "Ti": 10.11, "Zr": 10.47}, "method": "One cell of this glass, which learned potentials quenched from the melt and DFT then relaxed. One cell's values scatter about the glass's. Springs kept the hot anions from pairing. So fast a quench leaves more disorder than a real glass has, and the composition may really crystallise or unmix. VASP then calculated the cells in r²SCAN+rVV10 at one k-point, without spin. A cell counts as relaxed if no force is over 0.15 eV/Å. A learned potential proposes how the ions follow a strain or a field, and directions in which it slides are pinned. That can leave one cell's modulus a fifth too high. The moduli are Voigt's averages, an upper bound. Neighbours are counted within 1.32 times the cation's usual distance to its three nearest anions, and their means are over the cations. The mean bond length averages each kind of bond's median. The formation energy is from the elements' crystals and molecules, whose runs had their own cutoff and k-meshes, with no correction. The electrons' responses are plain r²SCAN's. The spectrum is of independent electrons on a finer mesh, with the empty bands raised by HSE06's shift. Tauc's line is fitted where α is 30,000 to 200,000 per cm, and no gap is given where it ends well below the cells' lowest transitions. The index is at 633 nm, from ε∞ in a finite field, with that spectrum's dispersion.", "check_against_measurements": {"summary": "Against measurements on dense films and bulk glasses of oxides and oxynitrides, this method's mean error, and its root-mean-square error in a change, were: density 1% low and 5% (45 cases); Young's modulus 18% low and 21% (29 cases); index 1% high and 3% (34 cases); dielectric constant κ 3% low and 37% (76 cases); Tauc gap 13% low and 23% (31 cases, and 1 with no value). Over amorphous materials of all sorts, they were 1% high and 2% for 50 bond lengths, and 1% high and 13% for 53 coordination numbers. No formation energy or thermal conductivity was compared.", "properties": {"density": {"bar": "met", "least_change_taken_as_resolved": "12%"}, "Young's modulus": {"bar": "missed, with an error in a change of 21% (23% among films), against a bar of 11% and 64% for predicting no change", "least_change_taken_as_resolved": "26%"}, "refractive index": {"bar": "missed, with an error in a change of 4.1% among films, against a bar of 3.5% and 19% for predicting no change", "least_change_taken_as_resolved": "7%"}, "dielectric constant κ": {"bar": "missed, with an error in a change of 37% (45% among films), against a bar of 15% and 90% for predicting no change", "least_change_taken_as_resolved": "57%"}, "Tauc gap": {"bar": "missed, with an error in a change of 23%, against a bar of 9% and 39% for predicting no change", "least_change_taken_as_resolved": "26%"}, "mean bond length": {"bar": "missed, with an error in a change of 2.7% among films, against a bar of 2% and 22% for predicting no change", "least_change_taken_as_resolved": "4%"}, "mean coordination number": {"bar": "missed, with an error in a change of 13% (15% among films), against a bar of 10% and 69% for predicting no change", "least_change_taken_as_resolved": "17%"}}}, "atoms_in_the_cell": {"O": 64, "Si": 7, "Sr": 8, "Ti": 10, "Zr": 11}, "density_g_per_cm3": 4.116, "youngs_modulus_gpa": 86.314, "mean_coordination": 5.722, "mean_bond_length_angstrom": 2.122, "formation_energy_ev_per_atom": -3.39, "static_dielectric_constant": 14.368, "refractive_index": 1.954, "tauc_gap_ev": 4.872, "bulk_modulus_gpa": 68.962, "shear_modulus_gpa": 33.419, "electronic_dielectric_constant": 3.692, "hse06_gap_between_levels_at_gamma_ev": 4.856, "failures": [], "structure_from_the_learned_potential": {"cubic_cell_side_angstrom": 11.16, "positions_angstrom": {"O": [[8.226, 3.263, 6.269], [9.362, 4.692, 4.319], [5.246, 9.968, 9.549], [5.07, 8.64, 2.334], [3.019, 7.518, 8.843], [4.06, 1.443, 2.684], [1.65, 10.956, 5.076], [3.164, 4.172, 3.597], [9.121, 2.547, 1.313], [0.787, 5.668, 4.481], [7.739, 9.574, 3.781], [0.737, 9.388, 8.539], [2.194, 6.015, 6.953], [4.37, 4.346, 7.039], [4.733, 2.107, 5.605], [5.109, 8.386, 6.194], [2.178, 1.653, 0.949], [2.52, 8.989, 6.785], [7.493, 9.457, 6.343], [0.251, 6.786, 8.877], [8.473, 6.443, 2.326], [3.8, 6.325, 1.38], [11.048, 10.546, 2.163], [7.647, 0.731, 5.255], [10.714, 2.949, 6.004], [4.119, 11.08, 0.462], [6.887, 3.923, 1.516], [6.092, 2.322, 7.824], [11.012, 4.129, 9.995], [9.015, 6.178, 10.428], [5.871, 6.022, 2.569], [4.216, 10.908, 7.126], [10.311, 0.742, 4.398], [8.273, 7.134, 4.782], [6.5, 5.543, 5.521], [8.01, 4.325, 8.9], [6.527, 3.366, 4.132], [8.773, 1.423, 8.246], [1.435, 4.638, 1.669], [8.103, 7.118, 7.928], [2.399, 1.684, 7.368], [5.619, 5.191, 10.496], [2.779, 10.402, 9.347], [7.295, 1.976, 10.71], [9.501, 9.374, 10.186], [2.389, 10.622, 2.525], [5.466, 6.841, 8.181], [11.131, 7.932, 6.397], [6.854, 1.256, 2.042], [1.351, 2.169, 3.407], [10.783, 0.05, 6.97], [0.562, 0.402, 10.055], [10.719, 7.481, 0.876], [3.962, 3.581, 0.999], [4.202, 1.398, 9.385], [10.424, 8.166, 3.532], [9.977, 5.345, 6.717], [1.753, 7.849, 2.509], [7.133, 7.861, 10.746], [2.901, 4.821, 9.412], [1.362, 9.181, 0.05], [8.595, 9.131, 1.449], [5.606, 10.747, 4.496], [3.828, 6.944, 3.919]], "Si": [[7.115, 10.357, 5.038], [3.139, 0.546, 1.641], [4.147, 11.073, 9.983], [9.559, 4.062, 5.814], [4.676, 7.138, 2.54], [1.218, 10.119, 9.913], [7.531, 2.455, 1.129]], "Sr": [[1.879, 2.608, 9.874], [3.536, 9.382, 4.391], [9.516, 9.265, 7.85], [6.333, 9.883, 0.852], [2.03, 3.57, 5.671], [1.844, 6.566, 10.86], [9.797, 0.397, 0.314], [10.082, 4.762, 1.203]], "Ti": [[3.663, 5.677, 8.128], [9.05, 8.019, 0.013], [5.184, 4.82, 1.011], [4.274, 1.458, 7.418], [2.469, 3.172, 2.221], [1.39, 7.547, 7.613], [7.571, 2.515, 8.934], [0.705, 0.442, 3.585], [8.683, 8.187, 3.039], [0.503, 8.846, 1.739]], "Zr": [[6.048, 3.616, 6.161], [9.461, 1.287, 6.143], [6.834, 7.398, 6.407], [1.587, 10.878, 7.038], [5.733, 1.491, 3.77], [10.383, 6.757, 5.049], [10.017, 5.314, 8.896], [2.207, 5.964, 3.158], [4.289, 8.866, 7.936], [7.007, 6.307, 9.565], [7.416, 5.245, 3.65]]}}, "structure_relaxed_by_dft": {"cubic_cell_side_angstrom": 11.115, "positions_angstrom": {"O": [[8.191, 3.246, 6.239], [9.326, 4.659, 4.267], [5.291, 9.959, 9.494], [4.998, 8.637, 2.291], [3.02, 7.488, 8.829], [3.99, 1.423, 2.686], [1.614, 10.92, 5.046], [3.178, 4.127, 3.583], [9.097, 2.514, 1.315], [0.802, 5.627, 4.464], [7.592, 9.515, 3.742], [0.755, 9.321, 8.506], [2.216, 5.973, 6.943], [4.371, 4.302, 7.093], [4.682, 2.135, 5.585], [5.098, 8.389, 6.148], [2.137, 1.626, 0.939], [2.52, 8.948, 6.759], [7.477, 9.452, 6.327], [0.262, 6.729, 8.852], [8.496, 6.454, 2.314], [3.784, 6.281, 1.37], [10.976, 10.542, 2.125], [7.566, 0.754, 5.196], [10.671, 2.903, 5.958], [4.099, 11.016, 0.468], [6.879, 3.928, 1.493], [6.085, 2.276, 7.774], [10.91, 4.045, 9.933], [8.986, 6.135, 10.408], [5.904, 6.044, 2.477], [4.181, 10.889, 7.097], [10.218, 0.695, 4.372], [8.255, 7.109, 4.763], [6.458, 5.537, 5.486], [7.93, 4.317, 8.84], [6.491, 3.371, 4.111], [8.748, 1.404, 8.239], [1.449, 4.625, 1.656], [8.095, 7.068, 7.9], [2.356, 1.684, 7.351], [5.531, 5.181, 10.397], [2.819, 10.311, 9.311], [7.252, 1.963, 10.672], [9.494, 9.308, 10.157], [2.328, 10.537, 2.497], [5.467, 6.873, 8.153], [11.104, 7.882, 6.373], [6.796, 1.26, 2.04], [1.302, 2.181, 3.392], [10.721, 0.015, 6.927], [0.606, 0.4, 9.956], [10.715, 7.463, 0.906], [3.953, 3.546, 0.975], [4.18, 1.41, 9.361], [10.402, 8.208, 3.552], [9.949, 5.308, 6.672], [1.77, 7.824, 2.559], [7.115, 7.814, 10.76], [2.835, 4.82, 9.419], [1.374, 9.156, 0.068], [8.608, 9.144, 1.455], [5.514, 10.719, 4.508], [3.873, 6.874, 3.904]], "Si": [[7.032, 10.324, 5.02], [3.098, 0.515, 1.633], [4.165, 11.033, 9.947], [9.526, 4.03, 5.762], [4.675, 7.119, 2.502], [1.251, 10.061, 9.865], [7.503, 2.439, 1.134]], "Sr": [[1.86, 2.609, 9.822], [3.488, 9.315, 4.364], [9.491, 9.198, 7.828], [6.342, 9.873, 0.872], [2.013, 3.542, 5.659], [1.843, 6.588, 10.844], [9.78, 0.406, 0.24], [10.054, 4.72, 1.21]], "Ti": [[3.649, 5.649, 8.15], [9.033, 7.97, 0.053], [5.164, 4.792, 0.969], [4.243, 1.483, 7.393], [2.463, 3.138, 2.207], [1.401, 7.507, 7.59], [7.534, 2.498, 8.901], [0.663, 0.452, 3.56], [8.661, 8.192, 3.036], [0.532, 8.847, 1.774]], "Zr": [[6.033, 3.619, 6.145], [9.395, 1.258, 6.12], [6.807, 7.381, 6.379], [1.579, 10.841, 7.011], [5.682, 1.493, 3.77], [10.359, 6.731, 5.01], [9.966, 5.285, 8.843], [2.232, 5.921, 3.147], [4.291, 8.845, 7.909], [6.985, 6.286, 9.532], [7.379, 5.241, 3.62]]}}, "run_times": ["melt and quench on the learned potential PET-MAD-S 1.6 (with VASP's single points, to correct its pressure), 6 runs (97 to 100 atoms): 6,992 to 9,070 s each on 4 vCPUs (AMD EPYC).", "r²SCAN+rVV10 relaxation in VASP, 6 runs (97 to 100 atoms): 316 to 1,124 s each on 16 vCPUs (AMD EPYC, Intel Xeon).", "r²SCAN response to a field in VASP, 4 runs (97 to 100 atoms): 1,753 to 2,219 s each on 16 vCPUs (AMD EPYC).", "r²SCAN+rVV10 force constants in VASP, 4 runs (97 to 100 atoms): 574 to 1,383 s each on 16 vCPUs (AMD EPYC, Intel Xeon).", "r²SCAN+rVV10 elastic constants in VASP, 4 runs (97 to 100 atoms): 832 to 1,100 s each on 16 vCPUs (AMD EPYC, Intel Xeon).", "HSE06 levels in VASP, 4 runs (97 to 100 atoms): 174 to 299 s each on 16 vCPUs (AMD EPYC, Intel Xeon).", "r²SCAN optical spectrum in VASP, 4 runs (97 to 100 atoms): 745 to 1,118 s each on 16 vCPUs (AMD EPYC).", "r²SCAN+rVV10 elastic constants in VASP, with no result, 2 runs: 895 to 1,016 s each on 16 vCPUs (Intel Xeon)."]}